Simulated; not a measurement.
{"formula": "BaAuAl2", "space_group": "Cmcm", "property": "plasma frequency and Fermi velocity", "method": {"name": "r²SCAN", "program": "The DFT code and BoltzTraP2 26.3.1", "known_error": "In our tests on 28 metals, its plasma frequencies missed the measured ones by 13% in the median and were mostly too high, most of all in the magnets Fe and FeSn, at 1.7 and 2.6 times the measured."}, "notes": ["BoltzTraP2 interpolated the bands from 430 irreducible k-points. The sums over the Fermi surface are at 300 K, without spin–orbit coupling. The plasma frequency is Drude's, unscreened. All electrons are taken to have one mean free path λ, which isn't calculated. Correlations that make electrons heavier are left out."], "structure": {"cell": {"a": 4.327, "b": 12.662, "c": 7.417}, "sites": [["Ba", "4c", 0, 0.046, 0.25], ["Au", "4c", 0, 0.7742, 0.25], ["Al", "8f", 0, 0.3174, 0.0635]], "relaxed_in": "r²SCAN", "starting_structure": "a calculated one from the Alexandria database"}, "values": {"plasma_frequency_eV": 4.05, "rms_fermi_velocity_1e5_m_per_s": 6.2, "resistivity_times_mean_free_path_1e-16_ohm_m2": 19.6, "lowest_plasma_frequency_eV": 3.13, "highest_plasma_frequency_eV": 4.6, "resistivity_times_mean_free_path_along_best_axis_1e-16_ohm_m2": 15.9, "resistivity_times_mean_free_path_along_worst_axis_1e-16_ohm_m2": 27.7}, "ground_state": {"method": "r²SCAN", "program": "dft", "energy_above_hull_meV_per_atom": 0, "magnetic_order": "none"}, "notes_on_the_results": {"notes": ["The plasma frequency is 4.60 eV along a, 4.28 along c and 3.13 along b, with a root mean square of 4.05. On their own k-mesh, these sums have 0.42 states per eV and atom at the Fermi level.", "The resistivity times λ is 15.9 × 10⁻¹⁶ Ω m² along a, 18.4 along c and 27.7 along b, with a harmonic mean of 19.6."]}, "run_times": {"this_property": ["r²SCAN single point with band energies (8 atoms, 240 k-points, bands at 83 k-points): 20 s on 4 vCPUs (AMD EPYC).", "r²SCAN single point with band energies, 4 runs (8 atoms, 240 k-points): from 9 s (bands at 192 k-points) to 13 s (bands at 430 k-points) on 16 vCPUs (AMD EPYC), summing to 46 s.", "BoltzTraP2, band interpolation and Boltzmann transport, 3 runs (8 atoms, 5 bands): from 4 s (83 irreducible k-points) to 6 s (430 irreducible k-points) on 4 vCPUs (AMD EPYC), summing to 15 s.", "Together these used 15 vCPU-minutes."]}}